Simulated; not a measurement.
{"formula": "ScPtSn", "space_group": "P-62c", "property": "surface energy and work function", "of": {"face": "(0 0 0 1)", "terminations": ["half a plane of Pt, with 3 Sn at 0.28 Å beneath it as cut", "half a plane of Pt, with Sc3Pt at 1.56 Å beneath it as cut"]}, "method": {"name": "r²SCAN on a slab", "program": "dft", "known_error": "In our r²SCAN tests, work functions were 0.2 eV too low on average and up to 0.7 (37 faces of 16 crystals), and five elements' mean surface energies within 21% of measurement; compounds' are untested."}, "notes": ["The surface stress is rough: in our test on one face of a metal, it went from 0.8 to 1.9 N/m with the mesh and the thickness.", "The cut leaves half of one plane on each side, and a face that ends in a whole plane can have very different values.", "The cut breaks 18.9 Sc–Sn (3.07 to 3.25 Å), 12.6 Sc–Pt (2.85 to 3.03 Å), 9.5 Pt–Sn (2.73 to 2.74 Å), 6.3 Sc–Sc (3.69 Å) and 1.1 Pt–Pt (3.12 Å) bonds per nm², for the two new faces together.", "The slab's two sides differ, so its energy and stress are their means, and any pair of numbers is in the order of the terminations.", "The slab is bare and stoichiometric. A learned potential (PET-OMat) chose its cut and starting positions, from which r²SCAN relaxed it, with its middle held. A reconstruction may have been missed, and no other thickness was tried.", "The values leave out spin–orbit coupling.", "The remaining notes are on the crystal's structure and ground state.", "A real form can lie above another if it is made at high pressure or temperature. DFT can also misrank two forms, as r²SCAN puts rutile above anatase, and hcp Co above bcc."], "structure": {"cell": {"a": 7.414, "c": 7.357}, "sites": [["Sc", "6h", 0.0181, 0.4041, 0.25], ["Pt", "2b", 0, 0, 0.25], ["Pt", "4f", "1/3", "2/3", 0.5377], ["Sn", "6g", 0.7264, 0, 0]], "relaxed_in": "r²SCAN", "starting_structure": "a measured one from the Crystallography Open Database", "slab": {"atoms": 72, "thickness_A": 14.7, "surface_cell": {"a": 7.41, "b": 12.84, "gamma": 90.0}}}, "values": {"mean_surface_energy_J_per_m2": 1.54, "work_function_eV": [4.6, 3.49], "mean_tensile_surface_stress_averaged_over_directions_N_per_m": 0.7, "outer_atoms_move_out_from_slab_middle_A": [{"Pt": -0.46}, {"Pt": -0.25}]}, "ground_state": {"method": "r²SCAN", "program": "dft", "energy_above_hull_meV_per_atom": 28, "magnetic_order": "none"}, "notes_on_the_results": {"notes": ["Another cut of this face gives 1.49 J/m², as the mean of its two sides.", "The remaining notes are on the crystal's structure and ground state.", "The crystal lies 28 meV per atom above another structure of this formula, one from OQMD in space group F-43m."]}, "run_times": {"this_property": ["The learned potential PET-OMat, first guess at the structure, which DFT may not use (18 atoms): 8 s on 4 vCPUs (AMD EPYC).", "The learned potential PET-OMat, screening and relaxations of candidate slabs, 3 runs (at most 112 atoms): from 58 s (1 face) to 3.7 min (12 faces) on 16 vCPUs (AMD EPYC), summing to 5.9 min.", "r²SCAN relaxation in a fixed cell, 5 runs (cell with vacuum): from 63 s (36 atoms, 25 k-points, 5 steps) to 10 min (72 atoms, 15 k-points, 9 steps) on 16 vCPUs, summing to 18 min.", "r²SCAN single point, 6 runs: from 30 s (18 atoms, 576 k-points) to 11 min (72 atoms, 40 k-points, cell with vacuum) on 16 vCPUs, summing to 18 min.", "r²SCAN single point, 2 runs (18 atoms): 5.2 min (750 k-points) and 21 min (704 k-points) on 4 vCPUs.", "r²SCAN single point (72 atoms, 30 k-points, cell with vacuum): 10 s on one H100 GPU.", "Together these used 13 vCPU-hours and 10 s of an H100.", "These runs were for 5 cuts of its faces together."]}}